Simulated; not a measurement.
{"formula": "C17H16N2", "space_group": "P-1", "property": "point defect", "of": {"defect": "C vacancy", "site": ["C", "2i", 0.1475, 0.848, 0.6713]}, "method": {"name": "DD-RSH-CAM supercell at one k-point, with the atoms held where r²SCAN+rVV10 left them after a search in PBEsol, and corrected for its size", "program": "VASP 6.6.1, with our DFT code for the band gap and the permittivities, and pydefect 0.10.1 for the correction"}, "notes": ["Only the nearest neighbours are listed, so longer bonds may be left out.", "The remaining notes are on the crystal's structure and ground state.", "In a crystal of molecules, the gap in r²SCAN+rVV10 was typically 35 to 45% narrower than by G₀W₀ in our tests."], "caution": "Some of these results are doubtful; see the notes after them.", "structure": {"cell": {"a": 7.842, "b": 8.358, "c": 9.931, "alpha": 82.32, "beta": 89.11, "gamma": 79.53}, "sites": [["C", "2i", 0.0334, 0.3086, 0.4294], ["C", "2i", 0.0175, 0.754, 0.6836], ["C", "2i", 0.0449, 0.7225, 0.4459], ["C", "2i", 0.1475, 0.848, 0.6713], ["C", "2i", 0.1803, 0.2139, 0.9666], ["C", "2i", 0.1766, 0.8158, 0.4332], ["C", "2i", 0.1972, 0.3761, 0.9703], ["C", "2i", 0.2272, 0.8778, 0.5472], ["C", "2i", 0.2529, 0.9122, 0.0635], ["C", "2i", 0.2574, 0.8536, 0.3002], ["C", "2i", 0.2729, 0.0882, 0.0575], ["C", "2i", 0.3091, 0.4137, 0.0644], ["C", "2i", 0.3867, 0.1259, 0.152], ["C", "2i", 0.4061, 0.289, 0.1527], ["C", "2i", 0.4272, 0.2543, 0.6216], ["C", "2i", 0.4419, 0.8776, 0.3005], ["C", "2i", 0.4367, 0.4236, 0.6601], ["H", "2i", 0.0059, 0.6752, 0.357], ["H", "2i", 0.0454, 0.269, 0.2197], ["H", "2i", 0.0929, 0.1842, 0.8936], ["H", "2i", 0.1351, 0.3816, 0.42], ["H", "2i", 0.1238, 0.4732, 0.8994], ["H", "2i", 0.1869, 0.9009, 0.7569], ["H", "2i", 0.1715, 0.8971, 0.9796], ["H", "2i", 0.3268, 0.9532, 0.5389], ["H", "2i", 0.3223, 0.5402, 0.0673], ["H", "2i", 0.2998, 0.2226, 0.6435], ["H", "2i", 0.3355, 0.5173, 0.6078], ["H", "2i", 0.3805, 0.8334, 0.0564], ["H", "2i", 0.4188, 0.4244, 0.7693], ["H", "2i", 0.4379, 0.542, 0.3667], ["H", "2i", 0.4488, 0.2552, 0.5122], ["H", "2i", 0.4976, 0.3145, 0.2241], ["N", "2i", 0.1676, 0.8679, 0.1912], ["N", "2i", 0.4936, 0.0045, 0.2375]], "relaxed_in": "r²SCAN+rVV10", "starting_structure": "a measured one from the Crystallography Open Database"}, "values": {"host_band_gap_eV": 5.34, "stable_charges": [0, -1], "transition_levels": [{"charges": "0/-1", "above_valence_band_eV": 4.35, "below_conduction_band_eV": 0.99}]}, "ground_state": {"method": "r²SCAN+rVV10", "program": "our DFT code", "energy_above_hull_meV_per_atom": 181, "magnetic_order": "none"}, "notes_on_the_results": {"notes": ["Charges from +2 to −2 were calculated, in a supercell of 140 atoms whose images lie 10.4 Å apart. There, at one mean-value k-point, away from Γ, VASP relaxed ten defect structures with PBEsol, and then, with r²SCAN+rVV10, the best at each charge that the defect held. A relaxation stops, often at its first step in the second functional, once it is predicted to gain under 4 meV more in the first or 8 meV in the second, and that gain is counted. One that runs out of steps may have up to 50 meV left. The size correction (after Kumagai and Oba) uses a static permittivity of 2.7 to 3.6 by axis. Of two sites it is on the one that is lowest at a charge of 0, by 0.21 eV in PBEsol. Its other charges were started only there, and on another site its levels may differ. Of the 17 sites that C has, only three were calculated.", "VASP then ran DD-RSH-CAM on three of the defect's structures and on the perfect cell, with the atoms held. Those are the states that were stable in r²SCAN or might become so, and the hybrid hasn't tested any other charge. The valence-band top is the perfect cell's highest level, moved by r²SCAN's step from its k-point to the true top, and the gap of 5.3 eV is DD-RSH-CAM's by our DFT code. DD-RSH-CAM's share of exact exchange falls from 100% at short range to 34% at long range, which is the inverse of the crystal's electronic permittivity, and is half way between at 0.4 Å.", "As the Fermi level rises through the gap, the defect's charge goes from 0 to −1. (0/−1) lies 4.35 eV above the valence-band top and 0.99 eV below the conduction-band bottom. No positive state was found to be stable in the gap.", "Counting from the valence-band top, the study from r²SCAN+rVV10's energies, in HSE06's gap of 3.6 eV, has (0/−1) at 3.25 eV. That puts (0/−1) 0.33 eV below HSE06's conduction-band bottom.", "At a charge of 0, one H atom nearby moves 2.0 Å, into the empty site, and then has 1 C at 1.10 Å, while 2 other H atoms move 1.0 to 1.1 Å, and 3 atoms have between them formed 1 C–H bond of 1.10 Å and 1 C–C bond of 1.50 Å. At a charge of −1, with one unpaired electron and 45% of the atoms' spin on one C and two N, one H atom nearby moves 1.7 Å, and then has 1 N at 1.03 Å, while 2 other H atoms move 1.0 to 1.6 Å, and 4 atoms have between them formed 1 H–N bond of 1.03 Å and 1 C–C bond of 1.40 Å.", "At a charge of −2, DD-RSH-CAM leaves a force of 2.2 eV/Å, net of any in the perfect cell, on an atom of a localised state that misses being stable by 0.41 eV, so that state might gain up to some tenths of an eV by relaxing.", "It didn't settle on every site, so a lower one may have been missed.", "The remaining notes are on the crystal's structure and ground state.", "Its volume ends 7% smaller than in the measured structure from which it began. The calculation leaves out thermal and zero-point expansion."], "on_the_method": {"known_error": "This sort of defect wasn't checked systematically, but donors' levels deeper than 0.1 eV were 0.4 eV from measured ones on average, and anion vacancies' 0.2 eV."}}, "run_times": {"this_property": ["Our DFT code, r²SCAN DFPT permittivity and Born charges with their ground state (70 atoms, 32 k-points, further k-points of its own for the field's response): 64 s on 16 vCPUs (Intel Xeon).", "Our DFT code, RPA@r²SCAN dielectric matrix at one q-point with its ground state (70 atoms, 1 k-point, 2,646 empty bands, 100 eV screening cutoff): 2.0 min on 16 vCPUs (Intel Xeon).", "Our DFT code, DD-RSH-CAM single point (70 atoms, 18 k-points): 5.1 min on 32 vCPUs (Intel Xeon).", "Our DFT code, DD-RSH-CAM's screened stand-in single point with band energies (70 atoms, 18 k-points, bands at 2 k-points): 7.0 min on 32 vCPUs (Intel Xeon).", "Our DFT code, r²SCAN single point, 2 runs (70 atoms): 6 s (18 k-points) and 14 s (64 k-points) on 16 vCPUs (AMD EPYC).", "Our DFT code, r²SCAN single point with band energies, 3 runs (70 atoms): from 12 s (18 k-points, bands at 44 k-points) to 29 s (40 k-points, bands at 4 k-points) on 16 vCPUs, summing to 58 s.", "Our DFT code, HSE06 single point with band energies (70 atoms, 18 k-points, bands at 2 k-points): 5.7 min on 32 vCPUs (Intel Xeon).", "Our DFT code, r²SCAN DFPT Γ-point phonons, permittivity and Born charges with their ground state (70 atoms, 32 k-points, further k-points of its own for the field's response): 5.3 min on 16 vCPUs (Intel Xeon).", "pydefect, finite-size charge corrections, 12 runs: 2 to 3 s each on 4 vCPUs, summing to 26 s.", "Its runs, timed or not, include those on the perfect crystal, and the semilocal search for the defect's structures."]}}